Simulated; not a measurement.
{"formula": "SrMg8Ag4", "space_group": "I4/mmm", "property": "plasma frequency and Fermi velocity", "method": {"name": "r²SCAN", "program": "The DFT code and BoltzTraP2 26.3.1", "known_error": "In our tests on 28 metals, its plasma frequencies missed the measured ones by 13% in the median and were mostly too high, most of all in the magnets Fe and FeSn, at 1.7 and 2.6 times the measured."}, "notes": ["BoltzTraP2 interpolated the bands from 3534 irreducible k-points. The sums over the Fermi surface are at 300 K, without spin–orbit coupling. The plasma frequency is Drude's, unscreened. All electrons are taken to have one mean free path λ, which isn't calculated. Correlations that make electrons heavier are left out."], "values": {"plasma_frequency_eV": 5.13, "rms_fermi_velocity_1e5_m_per_s": 6.65, "resistivity_times_mean_free_path_1e-16_ohm_m2": 14.0, "lowest_plasma_frequency_eV": 5.1, "highest_plasma_frequency_eV": 5.15, "resistivity_times_mean_free_path_along_best_axis_1e-16_ohm_m2": 13.8, "resistivity_times_mean_free_path_along_worst_axis_1e-16_ohm_m2": 14.0}, "structure": {"cell": {"a": 9.924, "c": 5.686}, "sites": [["Sr", "2a", 0, 0, 0], ["Mg", "8i", 0.3474, 0, 0], ["Mg", "8j", 0.2791, 0.5, 0], ["Ag", "8f", 0.25, 0.25, 0.25]], "relaxed_in": "r²SCAN", "starting_structure": "a calculated one from the Alexandria database"}, "ground_state": {"method": "r²SCAN", "program": "dft", "energy_above_hull_meV_per_atom": 23, "magnetic_order": "none"}, "notes_on_the_results": {"notes": ["The plasma frequency is 5.15 eV in the ab plane and 5.10 along c, with a root mean square of 5.13. On their own k-mesh, these sums have 0.49 states per eV and atom at the Fermi level.", "The resistivity times λ is 14.0 × 10⁻¹⁶ Ω m² in the ab plane and 13.8 along c, with a harmonic mean of 14.0."]}, "run_times": {"this_property": ["r²SCAN single point with band energies (13 atoms, 160 k-points, bands at 36 k-points): 31 s on 4 vCPUs (AMD EPYC).", "r²SCAN single point with band energies, 14 runs (13 atoms, 160 k-points): from 13 s (bands at 84 k-points) to 37 s (bands at 884 k-points) on 16 vCPUs, summing to 6.2 min.", "BoltzTraP2, band interpolation and Boltzmann transport, 5 runs (13 atoms, 10 bands): from 8 s (36 irreducible k-points) to 22 s (1,269 irreducible k-points) on 4 vCPUs (AMD EPYC), summing to 73 s.", "BoltzTraP2, band interpolation and Boltzmann transport (13 atoms, 10 bands, 3,534 irreducible k-points): 61 s on 32 vCPUs (AMD EPYC).", "Together these used 2.3 vCPU-hours."]}}